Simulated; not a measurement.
{"formula": "Ce2CoGa9Ge2", "space_group": "P4/nmm", "property": "electric field gradients and quadrupole couplings", "method": {"name": "r²SCAN", "program": "dft", "known_error": "In our tests on 74 crystals, none a known magnet or with a U, 83 quadrupole couplings lay typically 10% from the measured ones, but small ones can be far off, and in four salts with nearly degenerate d orbitals Fe's Mössbauer splittings were mostly 1.6 to 3 times too large."}, "notes": ["The gradients are for atoms at rest. Vzz is the tensor's principal value of largest size. A coupling is the size of eQVzz/h, for the isotope's tabulated quadrupole moment Q (Stone, IAEA, INDC(NDS)-0833, 2021). A site's number counts its element's sites in the structure's order.", "Spin–orbit coupling is left out, which can move the gradients at and beside Ce. In our tests it moved some heavy elements' by next to nothing, and Bi's in Bi₂Se₃ by over half.", "The gradients are those of the magnetic state, whose order, uneven filling of the orbitals or slight distortion can give a site a gradient or an asymmetry that the structure's symmetry forbids. Where it makes a site's atoms differ, the largest is given. An NQR line leaves out the hyperfine field of that order, which would split it.", "The remaining notes are on the crystal's structure and ground state.", "r²SCAN leaves the 4f electron of trivalent Ce at the Fermi level, which can make an insulator a metal. A partly filled 4f shell has several states in r²SCAN, and a calculation can end in one that is up to 0.1 eV per atom above the lowest. r²SCAN puts the magnetic metals Cr, Fe and Co too low in energy beside many of their compounds, so one that has been made can seem unstable, most of all where that element is among its competing phases.", "r²SCAN can give a metal moments that are too large, or that the real one lacks, and can choose the wrong order."], "caution": "Some of these results are doubtful; see the notes after them.", "structure": {"origin_choice": 2, "cell": {"a": 5.937, "c": 14.895}, "sites": [["Ce", "4f", 0.75, 0.25, 0.2449], ["Co", "2a", 0.75, 0.25, 0], ["Ga", "2c", 0.25, 0.25, 0.3472], ["Ga", "8j", 0.0141, 0.0141, 0.9151], ["Ga", "8j", 0.0297, 0.0297, 0.5838], ["Ge", "2c", 0.25, 0.25, 0.1829], ["Ge", "2c", 0.25, 0.25, 0.7689]], "relaxed_in": "r²SCAN", "starting_structure": "a measured one from the Crystallography Open Database"}, "values": {"sites": {"Ce": {"Vzz_1e21_V_per_m2": null}, "Co": {"Vzz_1e21_V_per_m2": 0.97, "asymmetry": 0.0, "isotope": "59Co", "quadrupole_coupling_size_MHz": 9.85, "highest_NQR_line_MHz": 2.11}, "Ga1": {"Vzz_1e21_V_per_m2": 3.51, "asymmetry": 0.0, "Vzz_axis": "along c (towards a neighbouring Ge)", "isotope": "69Ga", "quadrupole_coupling_size_MHz": 14.5, "highest_NQR_line_MHz": 7.26}, "Ga2": {"Vzz_1e21_V_per_m2": 10.8, "asymmetry": 0.61, "Vzz_axis": "at right angles to c", "isotope": "69Ga", "quadrupole_coupling_size_MHz": 44.5, "highest_NQR_line_MHz": 23.6}, "Ga3": {"Vzz_1e21_V_per_m2": -4.29, "asymmetry": 0.4, "Vzz_axis": "at 20° to its shortest bond (to Ga)", "isotope": "69Ga", "quadrupole_coupling_size_MHz": 17.7, "highest_NQR_line_MHz": 9.11}, "Ge1": {"Vzz_1e21_V_per_m2": 0.41, "asymmetry": 0.0, "isotope": "73Ge", "quadrupole_coupling_size_MHz": 1.96, "highest_NQR_line_MHz": 0.326}, "Ge2": {"Vzz_1e21_V_per_m2": 16.2, "asymmetry": 0.0, "isotope": "73Ge", "quadrupole_coupling_size_MHz": 76.6, "highest_NQR_line_MHz": 12.8}}}, "ground_state": {"method": "r²SCAN", "program": "dft", "energy_above_hull_meV_per_atom": 40, "magnetic_order": "antiferromagnetic"}, "notes_on_the_results": {"notes": ["In 10²¹ V/m², Vzz comes out as −13.2 (asymmetry 0.46) at Ce. That isn't given as a value, since the f shell may be partly filled, and this calculation can't be relied on for which of its orbitals are filled.", "At Ga3, a coarser mesh of k-points changes the gradient by 6%.", "By Löwdin's projections, Ga1's p orbital along the axis of Vzz holds 0.65 electrons, and the two across it 0.79 each on average; Ga2's p orbital along the axis of Vzz holds 0.56 electrons, and the two across it 0.76 each on average; Ga3's p orbital along the axis of Vzz holds 0.71 electrons, and the two across it 0.62 each on average. These counts move charge from anions to cations, so they compare only between sites with like neighbours, and to about 0.03 electron. In our tests such counts followed large changes of a gradient, but not always those of about 10%.", "At Co, Ge1 and Ge2, a coarser mesh of k-points may change the gradient by up to a quarter, or by 0.04 × 10²¹ V/m² where it is small."]}, "run_times": {"this_property": ["r²SCAN single point with electric field gradients, 2 runs (56 atoms, spin-polarised): 9.8 min (50 k-points) and 14 min (98 k-points) on 16 vCPUs (AMD EPYC).", "r²SCAN single point (56 atoms, 98 k-points, spin-polarised): 20 min on 16 vCPUs (AMD EPYC).", "Together these used 12 vCPU-hours."]}}